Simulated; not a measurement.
{"formula": "CrSeCl", "space_group": "P3m1", "property": "relaxed structure and formation energy", "method": {"name": "r²SCAN+rVV10", "program": "dft", "known_error": "On layered crystals in our tests, it missed measured formation enthalpies by 0.08 eV per atom and volumes by 1.9% on average. Its competing phases and elements may have used any of our builds. Put on one zero, their energies agreed within 0.13 meV per atom in nine of ten, but about one magnetic run in fifty ended in another state."}, "notes": ["A learned potential took the relaxation's first steps, and DFT finished it. No distortion of lower symmetry was looked for, except any that an order of spins or orbitals brings, so the crystal may be unstable against one.", "The hull is built from a list of measured and predicted phases of these elements, in the same method. Most of those were relaxed by a learned potential and then loosely by DFT, which in a few left the potential's cell as it was.", "In our tests the cohesive energies of 22 transition metals missed by 0.4 eV per atom on average, and a compound carries its elements' errors in proportion.", "Our list of phases has no other structure of this formula, so none was compared.", "Without a U, the gap in r²SCAN+rVV10 of a compound with moments on an open d shell can be several times too narrow.", "r²SCAN+rVV10 can choose the wrong magnetic order, or give one to a crystal that really has none."], "structure": {"cell": {"a": 3.522, "c": 5.989}, "sites": [["Cr", "1a", 0, 0, 0], ["Se", "1b", "1/3", "2/3", 0.2305], ["Cl", "1c", "2/3", "1/3", 0.7604]], "relaxed_in": "r²SCAN+rVV10", "before_relaxation": {"source": "a calculated one from the Alexandria database", "space_group": "Cm", "cell": {"a": 6.145, "b": 3.549, "c": 6.736, "beta": 96.8}, "sites": [["Cr", "2a", 0, 0, 0], ["Se", "2a", 0.3066, 0, 0.7946], ["Cl", "2a", 0.6947, 0, 0.217]]}}, "values": {"formation_energy_eV_per_atom": -1.184, "energy_above_hull_meV_per_atom": 0, "cohesive_energy_eV_per_atom": 3.77, "band_gap_eV": 1.82, "gap_is_direct": false, "least_direct_gap_eV": 1.89, "density_g_per_cm3": 4.29, "volume_Å3_per_atom": 21.45, "magnetic_order": "ferromagnetic", "kind_of_order_is_decided_in_this_method": true, "net_moment_μB_per_formula_unit": 3.0, "dimensions_of_bonding": 2, "is_polar": true, "nearest_neighbours_Å": {"Cr–Se": 2.46, "Cr–Cl": 2.49}, "neighbours": {"Cr": "3 Se at 2.46 Å and 3 Cl at 2.49 Å [CrSe₃Cl₃ octahedron]", "Se": "3 Cr at 2.46 Å", "Cl": "3 Cr at 2.49 Å"}, "shortest_distances_of_other_pairs_Å": {"Cr–Cr": 3.52}, "lowest_mixture_of_other_formulas": [{"formula": "Cr2Se3", "space_group": "R-3", "share_of_atoms": 0.556, "formation_energy_eV_per_atom": -0.834, "structure_is_from": "the Materials Project"}, {"formula": "CrCl3", "space_group": "R-3", "share_of_atoms": 0.444, "formation_energy_eV_per_atom": -1.594, "structure_is_from": "the Materials Project"}], "energy_above_that_mixture_meV_per_atom": -12}, "notes_on_the_results": {"notes": ["The crystal's relaxation began in space group Cm with 3 atoms in the primitive cell, and ended within 0.03 Å of the higher symmetry of space group P3m1.", "Through its 3 Se and 3 Cl, Cr shares edges with 6 Cr.", "The strongest bonds, judged by their lengths, form layers, and the shortest contact between those is Se–Cl at 3.77 Å.", "The formation energy is relative to antiferromagnetic bcc Cr, trigonal Se and Cl₂ molecules.", "The band gap is indirect, from a point near k = (0, 0.2, 0.26) to a point near k = (0.28, 0.28, 0). Both edges of the gap belong to the majority spin. The least direct gap within one spin lies at a point near k = (0.01, 0.26, 0.33). Here k is in the reciprocal axes of the conventional cell."]}, "run_times": {"relaxation_and_ground_state": ["The learned potential PET-OMat, first guess at the structure, which DFT may not use (3 atoms): 9 s on 4 vCPUs (Intel Xeon).", "r²SCAN+rVV10 single point, 12 runs: from 6 s (3 atoms, 96 k-points, spin-polarised, light settings) to 21 s (6 atoms, 54 k-points, spin-polarised, light settings) on 4 vCPUs, summing to 2.1 min.", "r²SCAN+rVV10 single point, 5 runs (spin-polarised, light settings): from 6 s (12 atoms, 36 k-points) to 10 s (6 atoms, 250 k-points) on 16 vCPUs (AMD EPYC), summing to 36 s.", "r²SCAN+rVV10 relaxation, 2 runs (3 atoms, 128 k-points, spin-polarised): 9 s (2 steps) and 19 s (8 steps) on 4 vCPUs (Intel Xeon).", "r²SCAN+rVV10 relaxation, 5 runs (spin-polarised): from 10 s (6 atoms, 98 k-points, 7 steps) to 31 s (12 atoms, 36 k-points, 7 steps) on 16 vCPUs (AMD EPYC), summing to 84 s.", "r²SCAN+rVV10 single point with band energies, 3 runs (3 atoms, 576 k-points, spin-polarised): from 21 s (bands at 54 k-points) to 28 s (bands at 31 k-points) on 4 vCPUs (Intel Xeon), summing to 73 s.", "Together these used 48 vCPU-minutes."]}}